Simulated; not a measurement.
{"formula": "Pb2Bi2Se2S3", "space_group": "P-3m1", "property": "spin–orbit splittings at the band edges", "method": {"name": "r²SCAN with spin–orbit coupling", "program": "dft", "known_error": "In our tests on 11 semiconductors with no atom heavier than tellurium, r²SCAN's split-off energies were typically 5% under the measured ones (in Carrier and Wei, arXiv:cond-mat/0403409), while its gaps are usually too narrow, and its spin splittings have had only one test against measurement (Sakano et al., arXiv:1205.3005)."}, "notes": ["The bands, and so the gap, were made self-consistent with spin–orbit coupling, with no atom moved.", "The crystal has an inversion, which with time reversal keeps every level twofold, so no band's spins are split.", "The remaining notes are on the crystal's structure and ground state.", "The ground state's two gaps alone don't show whether spin–orbit coupling has inverted the bands.", "Without spin–orbit coupling, the gap in r²SCAN+rVV10 of a compound of Pb, Bi or Po can be far wider than the real one, as it is in PbTe and Bi₂Te₃.", "With spin–orbit coupling a gap in r²SCAN+rVV10 is usually too narrow, unless the bands are inverted, so it needn't be nearer the real one than the gap without."], "caution": "Some of these results are doubtful; see the notes after them.", "structure": {"cell": {"a": 4.138, "c": 16.522}, "sites": [["Pb", "2d", "1/3", "2/3", 0.1061], ["Bi", "2c", 0, 0, 0.3208], ["Se", "2d", "1/3", "2/3", 0.4144], ["S", "1a", 0, 0, 0], ["S", "2d", "1/3", "2/3", 0.789]], "relaxed_in": "r²SCAN+rVV10", "starting_structure": "a guess, made by putting other elements into another crystal's structure, and relaxing or resizing it with learned potentials"}, "values": {"r²SCAN_gap_without_the_coupling_eV": 0.71, "r²SCAN_gap_with_the_coupling_eV": 0.15, "valence_top_at": "Γ", "conduction_bottom_at": "Γ", "valence_spin_splitting_meV": 0, "valence_spin_splitting_coefficient_α_eV_Å": 0, "conduction_spin_splitting_meV": 0, "conduction_spin_splitting_coefficient_α_eV_Å": 0}, "ground_state": {"method": "r²SCAN+rVV10", "program": "dft", "energy_above_hull_meV_per_atom": 4, "magnetic_order": "none"}, "notes_on_the_results": {"notes": ["In so narrow a gap the coupling may have inverted the bands, which this calculation doesn't check.", "Without the coupling, neither edge is a threefold level that lies clear of the other bands, so no split-off energy is given."]}, "run_times": {"this_property": ["r²SCAN single point, 2 runs (9 atoms): 6 s (72 k-points) and 14 s (225 k-points) on 4 vCPUs.", "r²SCAN single point with band energies (9 atoms, 144 k-points, bands at 95 k-points): 8 s on 16 vCPUs (Intel Xeon).", "r²SCAN single point with band energies (9 atoms, 144 k-points, bands at 4 k-points): 11 s on 4 vCPUs (Intel Xeon).", "r²SCAN+SOC single point with band energies (9 atoms, 98 k-points, with a search for the band edges over many further k-points): 9 s on 16 vCPUs (Intel Xeon).", "Together these used 6.6 vCPU-minutes."]}}